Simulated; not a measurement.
{"formula": "MoSeS", "space_group": "R3m", "property": "point defect", "of": {"defect": "Se on S's site"}, "method": {"name": "r²SCAN+rVV10 supercell at one k-point, searched from several starting structures in PBEsol, corrected for its size, and set against HSE06's band edges", "program": "VASP 6.6.1, with our DFT code for the band edges and the permittivity, and pydefect 0.10.1 for the correction", "known_error": "This sort of defect wasn't checked systematically, but donors' levels deeper than 0.1 eV were 0.4 eV from measured ones on average, and anion vacancies' 0.6 eV; formation energies were 0.5 eV off for Schottky and Frenkel pairs, nearly all in halides, and a like calculation of neutral oxygen vacancies was 0.8 eV off."}, "notes": ["Charges from +2 to −2 were calculated, in a supercell of 48 atoms whose images lie 9.8 Å apart. There, at one mean-value k-point, away from Γ, VASP relaxed twelve defect structures with PBEsol, and then, with r²SCAN+rVV10, the best at each charge that the defect held. A relaxation stops, often at its first step in the second functional, once it is predicted to gain under 4 meV more in the first or 8 meV in the second, and that gain is counted. One that runs out of steps may have up to 50 meV left. The size correction (after Kumagai and Oba) uses a static permittivity of 6.6 to 16.0 by axis.", "An electron that might trap itself beside it wasn't sought. Only the nearest neighbours are listed, so longer bonds may be left out."], "caution": "The crystal's structure or ground state is in some doubt; see the notes after the results.", "structure": {"cell": {"a": 3.24, "c": 19.014}, "sites": [["Mo", "3a", 0, 0, 0], ["Se", "3a", 0, 0, 0.4223], ["S", "3a", 0, 0, 0.2534]], "relaxed_in": "r²SCAN+rVV10", "starting_structure": "a calculated one from the Open Quantum Materials Database"}, "values": {"host_band_gap_eV": 1.37, "stable_charges": [0], "transition_levels": [], "formation_energy_with_fermi_level_at_valence_band_top_eV": {"0": 0.01}, "formation_energy_with_fermi_level_in_mid_gap_eV": 0.01, "growth_for_these_energies": {"favours_the_defect": "most", "chemical_potentials_from_elements_at_0_K_eV": {"Se": 0.0, "S": -0.35}, "in_equilibrium_with": ["the phases into which the crystal would decompose, in its place", "solid Mo₃Se₄S₂ from our own calculations"]}}, "ground_state": {"method": "r²SCAN+rVV10", "program": "our DFT code", "energy_above_hull_meV_per_atom": 7, "magnetic_order": "none"}, "notes_on_the_results": {"notes": ["Aligned by the mean electrostatic potential, HSE06's valence-band top lies 0.24 eV below r²SCAN+rVV10's, and its conduction-band bottom 0.19 eV above r²SCAN+rVV10's, whose gap is 0.94 eV with the supercell's settings. Unless it is said below, a deep level stays put while those edges move, so its depth changes by that edge's shift.", "The defect is neutral at every Fermi level, with no level in the gap.", "At a charge of 0, it has 3 Mo at 2.53 Å, where S had 3 Mo at 2.41 Å.", "These energies put the crystal 7 meV per atom above its competing phases of other formulas, which is within the functional's error, so it is taken as level with them, which narrows the chemical potentials' range or fixes them.", "The remaining notes are on the crystal's structure and ground state.", "At its size, the gap in r²SCAN+rVV10 is typically 20 to 40% too narrow, by our tests, and can be under half the real one."]}, "run_times": {"this_property": ["Our DFT code, r²SCAN single point, 2 runs (3 atoms): 4 s (196 k-points) and 4 s (722 k-points) on 4 vCPUs (AMD EPYC).", "Our DFT code, r²SCAN single point with band energies, 3 runs (3 atoms): from 3 s (196 k-points, bands at 37 k-points) to 7 s (432 k-points, bands at 4 k-points) on 4 vCPUs (AMD EPYC), summing to 15 s.", "Our DFT code, HSE06 single point with band energies (3 atoms, 432 k-points, bands at 3 k-points): 31 s on 16 vCPUs (AMD EPYC).", "Our DFT code, r²SCAN DFPT Γ-point phonons, permittivity and Born charges with their ground state (3 atoms, 338 k-points, further k-points of its own for the field's response): 37 s on 4 vCPUs (AMD EPYC).", "pydefect, finite-size charge corrections, 11 runs: 2 to 3 s each on 4 vCPUs (AMD EPYC), summing to 26 s.", "Its runs, timed or not, include those on the perfect crystal, and any on an element, but not those behind its hull of competing phases."]}}